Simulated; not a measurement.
{"formula": "Rb3Cu2PdF9", "space_group": "C2", "property": "electric field gradients and quadrupole couplings", "method": {"name": "r²SCAN+U (U = 3 eV on Cu)", "program": "dft", "known_error": "In our tests on 74 crystals, none a known magnet or with a U, 83 quadrupole couplings lay typically 10% from the measured ones, but small ones can be far off, and in four salts with nearly degenerate d orbitals Fe's Mössbauer splittings were mostly 1.6 to 3 times too large."}, "notes": ["The gradients are for atoms at rest. Vzz is the tensor's principal value of largest size. A coupling is the size of eQVzz/h, for the isotope's tabulated quadrupole moment Q (Stone, IAEA, INDC(NDS)-0833, 2021). A site's number counts its element's sites in the structure's order.", "The gradients are those of the magnetic state, whose order, uneven filling of the orbitals or slight distortion can give a site a gradient or an asymmetry that the structure's symmetry forbids. Where it makes a site's atoms differ, the largest is given. An NQR line leaves out the hyperfine field of that order, which would split it.", "The remaining notes are on the crystal's structure and ground state.", "r²SCAN+U can choose the wrong magnetic order, or give one to a crystal that really has none.", "Where Cu is beyond divalent, the gap and the moments can be false: r²SCAN with a U gave both to LaCuO₃, whose films are paramagnetic metals (Wang et al., arXiv:2504.07369, 2025).", "With a U, an order of the d orbitals can distort a crystal far more than it really does."], "caution": "The crystal's structure or ground state is in some doubt; see the notes after the results.", "values": {"sites": {"Rb1": {"Vzz_1e21_V_per_m2": 0.63, "asymmetry": 0.75, "isotope": "87Rb", "quadrupole_coupling_size_MHz": 2.03, "highest_NQR_line_MHz": 1.11}, "Rb2": {"Vzz_1e21_V_per_m2": 0.96, "asymmetry": 0.22, "isotope": "87Rb", "quadrupole_coupling_size_MHz": 3.11, "highest_NQR_line_MHz": 1.57}, "Cu": {"Vzz_1e21_V_per_m2": -22.5, "asymmetry": 0.68, "Vzz_axis": "at 90° to its shortest bond (to F)", "isotope": "63Cu", "quadrupole_coupling_size_MHz": 120, "highest_NQR_line_MHz": 64.3}, "Pd": {"Vzz_1e21_V_per_m2": null}, "F1": {"Vzz_1e21_V_per_m2": 12.7, "asymmetry": 0.0}, "F2": {"Vzz_1e21_V_per_m2": 11.8, "asymmetry": 0.0}, "F3": {"Vzz_1e21_V_per_m2": 14.1, "asymmetry": 0.04}, "F4": {"Vzz_1e21_V_per_m2": 14.1, "asymmetry": 0.04}, "F5": {"Vzz_1e21_V_per_m2": 11.4, "asymmetry": 0.04}}}, "structure": {"cell": {"a": 10.118, "b": 5.964, "c": 7.246, "beta": 91.5}, "sites": [["Rb", "2a", 0, 0, 0], ["Rb", "4c", 0.1676, 0.512, 0.6674], ["Cu", "4c", 0.1638, 0.5048, 0.1619], ["Pd", "2b", 0, 0.022, 0.5], ["F", "2a", 0, 0.4924, 0], ["F", "4c", 0.0809, 0.7686, 0.3319], ["F", "4c", 0.0883, 0.2815, 0.3197], ["F", "4c", 0.1764, 0.0123, 0.6758], ["F", "4c", 0.2409, 0.722, 0.0077]], "relaxed_in": "r²SCAN+U (U = 3 eV on Cu)", "starting_structure": "a calculated one from the Alexandria database"}, "ground_state": {"method": "r²SCAN+U", "program": "dft", "energy_above_hull_meV_per_atom": 15, "magnetic_order": "antiferromagnetic"}, "notes_on_the_results": {"notes": ["In 10²¹ V/m², Vzz comes out as +1.0 (asymmetry 0.21) at Pd. That isn't given as a value, since it's what is left of large parts that cancel, on which our codes have disagreed.", "By Löwdin's projections, Cu's d orbitals hold 9.18 electrons, and dxy + dx²−y² − (dxz + dyz)/2 − dz² is −0.70, with z along the axis of Vzz. These counts move charge from anions to cations, so they compare only between sites with like neighbours, and to about 0.03 electron. A positive imbalance makes Vzz more positive, but uneven p orbitals, which aren't counted, often outweigh it.", "The remaining notes are on the crystal's structure and ground state.", "The crystal's relaxation began in space group P-3m1 with 15 atoms in the primitive cell, and didn't keep that symmetry.", "The electrons with a U may settle in several states, and this is the lowest that a search found in this cell.", "The crystal has moments on Pd, which has no U, and in our tests on such compounds the gap in r²SCAN+U was typically a third of HSE06's."]}, "run_times": {"this_property": ["r²SCAN+U single point with electric field gradients (30 atoms, 98 k-points, spin-polarised): 90 s on 16 vCPUs (Intel Xeon).", "r²SCAN+U single point (30 atoms, 98 k-points, spin-polarised): 86 s on 16 vCPUs (Intel Xeon).", "Together these used 47 vCPU-minutes."]}}